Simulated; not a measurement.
{"formula": "SrHfO3", "space_group": "Pnma", "property": "point defect", "of": {"defect": "Al on Hf's site"}, "method": {"name": "r²SCAN supercell at one k-point, searched from several starting structures in PBEsol, relaxed in VASP, given its energies by single points in our DFT code, corrected for its size, and set against HSE06's band edges, with VASP's changes of energy in a larger supercell of 200 atoms", "program": "VASP 6.6.1 for the supercells' structures, with our DFT code for their energies, our DFT code for the band edges and the permittivity, and pydefect 0.10.1 for the correction", "known_error": "Twenty-four acceptors' levels were 0.26 eV from measured ones on average, and mostly too deep, and localised holes were up to 0.8 eV too deep; formation energies were 0.5 eV off for Schottky and Frenkel pairs, nearly all in halides, and a like calculation of neutral oxygen vacancies was 0.8 eV off; those tests had no larger supercell, with which 21 acceptors' error fell from 0.22 to 0.16 eV. All those tests but the oxygen vacancies' had VASP's energies for the supercells, and not our DFT code's. The cells weren't relaxed again in our DFT code, which would usually change the energies only slightly. A capture's relaxation and emission peak are more sensitive to that."}, "notes": ["Charges from +3 to −1 were calculated, in a supercell of 80 atoms whose images lie 11.5 Å apart. There, at one mean-value k-point, away from Γ, VASP relaxed 37 defect structures with PBEsol, and then, with r²SCAN, the best at each charge that the defect held. A relaxation stops, often at its first step in the second functional, once it is predicted to gain under 4 meV more in the first or 8 meV in the second, and that gain is counted. One that runs out of steps may have up to 50 meV left. The size correction (after Kumagai and Oba) uses a static permittivity of 27 to 31 by axis.", "The remaining notes are on the crystal's structure and ground state.", "The gap in r²SCAN is typically 20 to 30% too narrow, by our tests.", "With spin–orbit coupling a gap in r²SCAN is usually too narrow, so it needn't be nearer the real one than the gap without."], "caution": "Some of these results are doubtful; see the notes after them.", "structure": {"cell": {"a": 5.798, "b": 8.164, "c": 5.768}, "sites": [["Sr", "4c", 0.0264, 0.25, 0.4943], ["Hf", "4a", 0, 0, 0], ["O", "4c", 0.4849, 0.25, 0.5694], ["O", "8d", 0.2176, 0.5365, 0.7175]], "relaxed_in": "r²SCAN", "starting_structure": "a calculated one from the Materials Project"}, "values": {"host_band_gap_eV": 5.86, "stable_charges": null, "transition_levels": [{"charges": "+2/+1", "above_valence_band_eV": null, "below_conduction_band_eV": null}, {"charges": "+1/0", "above_valence_band_eV": null, "below_conduction_band_eV": null}, {"charges": "0/-1", "above_valence_band_eV": 1.09, "below_conduction_band_eV": 4.77, "kind": "hole localised at the defect"}], "formation_energy_with_fermi_level_at_valence_band_top_eV": {"+2": 0.04, "+1": null, "0": 1.71, "-1": 2.8}, "formation_energy_with_fermi_level_in_mid_gap_eV": -0.13, "growth_for_these_energies": {"favours_the_defect": "most", "chemical_potentials_from_elements_at_0_K_eV": {"Al": -7.05, "Hf": -10.08}, "in_equilibrium_with": ["O₂ gas at 1000 K and 1 bar", "solid Sr₃Al₄O₉ (structure by analogy)", "solid Sr₁₀Al₆O₁₉ from the Materials Project"]}, "unpaired_electrons": {"+2": 1, "+1": 0, "0": 1, "-1": 0}, "capture_of_a_carrier": {"charge_before": 0, "captures": "electron", "zero_phonon_line_eV": 4.76, "relaxation_energy_eV": 1.2, "mean_phonon_energy_meV": 54, "huang_rhys_factor": 22.2, "classical_barrier_to_nonradiative_capture_eV": 2.66, "emission_peak_if_radiative_eV": 3.57, "emission_width_at_300_K_eV": 0.68}}, "ground_state": {"method": "r²SCAN", "program": "our DFT code", "energy_above_hull_meV_per_atom": 0, "magnetic_order": "none"}, "notes_on_the_results": {"notes": ["Aligned by the mean electrostatic potential, HSE06's valence-band top lies 0.72 eV below r²SCAN's, and its conduction-band bottom 0.36 eV above r²SCAN's, whose gap is 4.77 eV with the supercell's settings. These values leave out spin–orbit coupling, which narrows the ground state's gap by 0.11 eV. Unless it is said below, a deep level stays put while those edges move, so its depth changes by that edge's shift.", "The formation energies and levels are from single points in our DFT code with r²SCAN, at the same k-point, on the structures that VASP relaxed: the perfect cell's and the defect's at charges of +3, +2, +1, 0 and −1, and also as the trapped hole distorts it. The elements' energies are our DFT code's too, as the chemical potentials are. The structures, the spins, the orbitals that decide which states count, the changes in the larger supercell and the relaxation that follows a capture are VASP's. So are r²SCAN's own gap and band edges above, and the energy by which the perfect crystal traps a carrier, which therefore compares only roughly with the energies here.", "With r²SCAN, VASP also relaxed the states that are stable or nearly so in a larger supercell, of 200 atoms whose images lie 15.3 Å apart, and corrected them likewise. That changed their energies by +0.02 eV at +2, +0.01 eV at +1, −0.01 eV at 0, −0.02 eV at 0 with the hole trapped and −0.04 eV at −1. The results include those changes, while the structures, the relaxation that follows a capture and any other state's energy are the first cell's. Counting from the valence-band top, the first cell alone gave (+2/0) at 0.85 eV; (0/−1) at 1.12 eV. Not all of that is settled.", "At the level (0/−1) the hole is localised on a single O (one with 1 Al, 1 Hf and 4 Sr neighbours). Its energy is taken from the orbital that it empties, in the distorted cell with that orbital filled, since r²SCAN would spread it out, and moves with the valence-band top from r²SCAN to HSE06.", "At a charge of −1, it has 6 O at 1.99 Å, where Hf had 6 O at 2.08 Å. At a charge of +2, with one unpaired electron and 80% of the atoms' spin on four O, it has 5 O at 1.77 to 1.97 Å, where Hf had 6 O at 2.08 Å (of which 1 O is now 2.42 Å away), and lies 0.5 Å off the site, and one O atom has moved 1.4 Å off its site, and two O have formed a bond of 1.44 Å. At a charge of 0 the defect has the localised hole. 67% of its orbital is on one O, with 17% in all on two more O nearby. The first O's bond to Al, of 1.99 Å, shortens by 0.02 Å, its bond to Hf, of 2.08 Å, lengthens by 0.24 Å, and its 4 bonds to Sr, of 2.58 to 3.00 Å, lengthen by between 0.05 and 0.09 Å.", "At a charge of +1 it or the atoms near it can rearrange, but the best such structure that was found misses being stable by 0.10 eV where it comes nearest: it has 6 O at 1.82 to 2.11 Å, where Hf had 6 O at 2.08 Å, and lies 0.3 Å off the site, and one O atom has moved 1.0 Å off its site, and two O have formed a bond of 1.54 Å.", "At a charge of 0 the defect can capture an electron from the conduction-band bottom, which frees 4.76 eV. The atoms then move, by 2.7 amu^½ Å in mass-weighted distance, and give 1.20 eV to phonons, so the emission peaks at 3.57 eV. Of that relaxation, 0.40 eV is the correction for the cell's size, mostly for the ions' polarisation beyond it. The motion and its forces are only those within the cell. By the forces that set off that motion, the phonons' mean energy is 54 meV, and so the Huang–Rhys factor is 22. That makes the band 0.60 eV wide at half its height in the cold, and 0.68 eV at 300 K. The two states' parabolas cross 2.7 eV up, which is the classical barrier to capture without light. Any error in HSE06's gap passes into these energies. Stiff modes rule the phonons' mean energy, so the Huang–Rhys factor is a lower bound. In our tests in GaN, this method's emission peaks were 0.15 to 0.9 eV too low.", "The closed shell at a charge of +1 came out unstable beside a stable open one, from whose structure it wasn't started. So a lower form or spin of it may have been missed, and its energy and levels aren't settled. By this method a hole also traps itself in the perfect crystal, by 0.55 eV, so no more than the rest of its depth binds it to the defect.", "These numbers aren't settled, and are only for information. The charges that came out stable are +2, 0 and −1. With the Fermi level at the valence-band top, the formation energy came out at 0.97 eV at a charge of +1. Counted from the valence-band top, the runs put the level (+2/0) at 0.83 eV.", "With the Fermi level at the valence-band top, the formation energy is 1.04 eV at a charge of +3. By these runs that charge is never stable, and in a larger cell the defect may not keep it.", "O₂ is taken as no richer than at 1000 K and 1 bar, and all else is at 0 K. With the Fermi level less than 3.06 eV below the conduction-band bottom its energy is below zero, so it would form until it had pushed the Fermi level back.", "Only the nearest neighbours are listed, so longer bonds may be left out. HSE06 often makes so wide a gap too narrow, by a few tenths of an eV or, in the widest, by over 2 eV, so levels may lie further from one edge or both than is given, and one just inside the true gap may be missed. The edges' error also passes into the formation energies of charged states, and of those with a shallow or localised carrier."]}, "run_times": {"this_property": ["Our DFT code, r²SCAN single point, 8 runs: from 7 s (20 atoms, 36 k-points) to 2.7 min (80 atoms, 1 k-point) on 4 vCPUs, summing to 12 min.", "Our DFT code, HSE06 single point with band energies (20 atoms, 24 k-points, bands at 5 k-points): 2.0 min on 16 vCPUs (AMD EPYC).", "Our DFT code, r²SCAN single point with band energies, 2 runs (20 atoms, 64 k-points): 17 s (bands at 4 k-points) and 56 s (bands at 14 k-points) on 4 vCPUs.", "Our DFT code, r²SCAN DFPT Γ-point phonons, permittivity and Born charges with their ground state (20 atoms, 36 k-points, further k-points of its own for the field's response): 66 s on 16 vCPUs (AMD EPYC).", "pydefect, finite-size charge corrections, 49 runs: 2 to 4 s each on 4 vCPUs, summing to 1.9 min.", "Its runs, timed or not, include those on the perfect crystal, and any on an element, but not those behind its hull of competing phases."]}}